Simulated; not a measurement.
{"formula": "C25H20N2O8", "space_group": "P1", "property": "band gap", "method": {"name": "HSE06, without phonons or spin–orbit coupling, but for the values that name the coupling", "program": "dft", "known_error": ""}, "notes": ["Coordinates of k are in the reciprocal axes of the conventional cell."], "values": {"band_gap_eV": 2.65, "gap_type": "direct", "valence_top_at": "zone-boundary point k = (0, 0, 0.5)", "conduction_bottom_at": "zone-boundary point k = (0, 0, 0.5)", "least_direct_gap_eV": 2.65, "band_gap_with_spin_orbit_eV": 2.65}, "structure": {"cell": {"a": 6.321, "b": 7.002, "c": 12.116, "alpha": 98.79, "beta": 99.58, "gamma": 91.02}, "sites": [["C", "1a", 0, 0, 0], ["C", "1a", 0.0231, 0.4841, 0.5055], ["C", "1a", 0.0288, 0.5337, 0.3128], ["C", "1a", 0.0189, 0.2007, 0.0202], ["C", "1a", 0.1221, 0.5618, 0.4269], ["C", "1a", 0.3518, 0.0601, 0.4687], ["C", "1a", 0.3751, 0.0717, 0.6685], ["C", "1a", 0.411, 0.958, 0.7638], ["C", "1a", 0.4122, 0.7565, 0.7464], ["C", "1a", 0.4396, 0.6575, 0.8381], ["C", "1a", 0.4451, 0.0614, 0.8738], ["C", "1a", 0.4704, 0.7637, 0.9464], ["C", "1a", 0.477, 0.9649, 0.9661], ["C", "1a", 0.5425, 0.2105, 0.3333], ["C", "1a", 0.5698, 0.1125, 0.4414], ["C", "1a", 0.7021, 0.9328, 0.4238], ["C", "1a", 0.6956, 0.2738, 0.5312], ["C", "1a", 0.742, 0.3404, 0.3521], ["C", "1a", 0.8345, 0.3728, 0.4665], ["C", "1a", 0.8369, 0.4241, 0.2747], ["C", "1a", 0.8614, 0.3059, 0.7241], ["C", "1a", 0.9173, 0.9924, 0.8005], ["C", "1a", 0.9255, 0.1946, 0.8185], ["C", "1a", 0.9527, 0.8935, 0.8918], ["C", "1a", 0.9792, 0.2976, 0.928], ["H", "1a", 0.0611, 0.2772, 0.1059], ["H", "1a", 0.093, 0.5057, 0.5945], ["H", "1a", 0.1051, 0.5987, 0.253], ["H", "1a", 0.2727, 0.6454, 0.4548], ["H", "1a", 0.2632, 0.9544, 0.4004], ["H", "1a", 0.2566, 0.1868, 0.4834], ["H", "1a", 0.3918, 0.6767, 0.6613], ["H", "1a", 0.3979, 0.2954, 0.3272], ["H", "1a", 0.4364, 0.5014, 0.8248], ["H", "1a", 0.446, 0.2175, 0.8866], ["H", "1a", 0.5037, 0.043, 0.0518], ["H", "1a", 0.5253, 0.103, 0.2566], ["H", "1a", 0.5854, 0.3751, 0.5669], ["H", "1a", 0.6155, 0.8267, 0.3549], ["H", "1a", 0.7352, 0.8652, 0.4998], ["H", "1a", 0.763, 0.405, 0.186], ["H", "1a", 0.8554, 0.9696, 0.4002], ["H", "1a", 0.878, 0.912, 0.7155], ["H", "1a", 0.9408, 0.7374, 0.8782], ["H", "1a", 0.9863, 0.4539, 0.9407], ["O", "1a", 0.0022, 0.7184, 0.0771], ["O", "1a", 0.0832, 0.9884, 0.192], ["O", "1a", 0.3493, 0.2449, 0.6828], ["O", "1a", 0.3757, 0.9634, 0.5682], ["O", "1a", 0.4889, 0.4832, 0.0262], ["O", "1a", 0.5131, 0.7572, 0.1388], ["O", "1a", 0.8096, 0.1894, 0.6244], ["O", "1a", 0.8481, 0.4803, 0.7368], ["N", "1a", 0.0313, 0.8955, 0.097], ["N", "1a", 0.4933, 0.6606, 0.0442]], "relaxed_in": "r²SCAN+rVV10", "starting_structure": "a measured one from the Crystallography Open Database"}, "ground_state": {"method": "r²SCAN+rVV10", "program": "dft", "energy_above_hull_meV_per_atom": 331, "band_gap_eV": 1.84, "magnetic_order": "none"}, "notes_on_the_results": {"notes": ["Spin–orbit coupling doesn't change the gap in r²SCAN on this structure, and so is taken not to change HSE06's.", "The remaining notes are on the crystal's structure and ground state.", "Its volume ends 8% smaller than in the measured structure from which it began. The calculation leaves out thermal and zero-point expansion."]}, "run_times": {"this_property": ["HSE06 single point with band energies (55 atoms, 24 k-points, bands at 4 k-points): 71 s on 32 vCPUs (Intel Xeon).", "r²SCAN single point, 2 runs (55 atoms): 8 s (24 k-points) and 27 s (90 k-points) on 16 vCPUs (AMD EPYC).", "r²SCAN single point with band energies, 2 runs (55 atoms, 24 k-points): 26 s (bands at 24 k-points) and 47 s (bands at 104 k-points) on 16 vCPUs.", "r²SCAN+SOC single point with band energies (55 atoms, 24 k-points, with a search for the band edges over many further k-points): 1.8 min on 16 vCPUs (AMD EPYC).", "Together these used 95 vCPU-minutes.", "Of these, the runs added for a study of the band edges with spin–orbit coupling (methods run: r²SCAN, r²SCAN+SOC) used 58 vCPU-minutes.", "A calculation may also rest on runs that weren't added for it."]}}